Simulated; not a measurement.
{"title": "the first reaction of H• near the Si–Ge dimer bond of (*Ge)(*GeH)(*Si)SiH, on Si₀.₅Ge₀.₅(100)-(2×1), with one H on each dimer atom, at site 2", "sort": "an etchant's first reaction at a bond", "process": "chemical etching, by neutral molecules or atoms in a vacuum, with no ions, light or solvent", "equation": "the surface + H(g) → H (on the site's own Si49), with the surface's Ge41–Si49 parted", "notation": "A star marks an atom that is bound to the rest of the solid, a dot a dangling bond, and (g) one molecule or atom in the gas.", "surface": "Si₀.₅Ge₀.₅(100)-(2×1), with one H on each dimer atom.", "molecules": ["H, hydrogen atom"], "method": {"slab": "The slab was cut from the bulk crystal, with 7 atomic layers and an H-capped back. The lowest 2 layers and their H are held. For this record DFT relaxed all but the 32 held atoms of the slab's 80 (Ge₂₈Si₂₈H₂₄), in a periodic cell of 11.07 by 11.07 Å at 90° (1.22 nm²) that is 25 Å high.", "dft": "Plane-wave PAW DFT, with a cutoff of 510 eV (around which the plane waves fade out), a 2×2 mesh of k-points shifted from Γ by 0.5 and 0.5 of a step, Gaussian smearing of 0.01 eV and a dipole correction. Each gas is one molecule in a box, at the same cutoff. Structures were converged on r²SCAN+rVV10's own forces, to 0.03 eV/Å unless a doubt says otherwise, by our optimiser, in which a learned potential only chooses the next point. Each energy is then a single point with a search for lower electronic states, magnetic ones included. The values in HSE06-D3(BJ), rev-vdW-DF2 and RPBE are such single points on r²SCAN+rVV10's structures, and not those methods' own minima or saddles. RPBE has no dispersion term, so can put a state that dispersion binds, as it does a large adsorbed molecule, far too high.", "search": "Paths were searched with the potential PET-MAD (PET-MAD-S 1.6, learned from r²SCAN without spin), with D3(BJ) added. From 2 choices of reacting atoms it relaxed 80 poses with the bonds half made, tried to climb from 6 of them to saddles, and drove the bonds from 10 other starts, and found 3 paths, repeats included. The choices were of these sorts: at the reacting atom; at its neighbour. One of the lowest paths was then tried in DFT. A lower path, or another reaction altogether, may exist. Any barrier between the gas and the path's start wasn't searched for in DFT. Beside those counts, a second search from 28 new starts, with another learned potential, offered DFT no further path. Paths that begin after some other reaction were refused.", "clusters": "A value “on a cluster” is the slab's in HSE06-D3(BJ), plus the named method's less HSE06-D3(BJ)'s on H17Ge6Si3, which is cut from each structure around the reacting atoms, with H on its 12 cut bonds. A gas is its own cluster. Those runs are the DFT code's, all-electron and scalar-relativistic, with the functionals in x2c-TZVPPall with added diffuse functions, and with no counterpoise correction. Whatever the cluster leaves out, such as most of a molecule's binding by dispersion, stays the hybrid's. As a test of the cut, the change from r²SCAN+rVV10 to HSE06-D3(BJ) in the reaction energy differs by 0.00 eV between cluster and slab, or 0% of that value.", "zero_point_terms": "They are harmonic, from the vibrations of 7 atoms at and around the reacting bonds, with all the others held.", "warnings": "The optimiser's points go through the program's interface for dynamics, which can warn of a trajectory's energy whenever the search jumps to an unrelated structure. A real change of electronic state at a given structure shows against its single point, and is then listed as a doubt."}, "known_errors": ["For five abstractions of H from silanes and germane by H or Br atoms in the gas, whose measured activation energies are 0.03 to 0.22 eV, r²SCAN+rVV10 and HSE06-D3(BJ) gave no barrier, and CCSD(T) on r²SCAN+rVV10's paths was 67% too low, so all missed our mark. The highest step of one atom's removal didn't predict the measured activation energies of eight whole etches of Si and SiO₂, and missed our mark. Three of those, all by halogens or their atoms, had a stage for which no path to a stable product was found, and the other five were off by 0.8 eV on average (about 80%).", "In a random 44 steps with a whole barrier, a harder search from another seed moved that by a mean 0.04 eV (3%), and lowered no highest saddle by over 0.05 eV, but in two it found only a barrier 0.3 or 0.5 eV (5 or 48%) higher. Of eight with a partial or stray path, it lowered one by 1.05 eV (75% of those barriers' mean). Of 11 with no barrier, it gave a saddle in one. ", "Energies are electronic ones, extrapolated to no smearing, with no zero-point, thermal or entropy terms and no spin–orbit coupling. They hold for this slab and coverage, and the slab's size wasn't varied for this case.", "Only this bond was searched, so the etchant may react more easily at another. "], "doubts": ["Semilocal DFT spreads an unpaired electron too widely, which usually lowers a radical's barriers, and can remove them.", "The alloy is one random arrangement, with each layer half Ge and every dimer Si–Ge, whereas Ge gathers at a real face.", "Some of these results are doubtful; see the notes after them."], "reacting_bonds": {"mechanism_searched": "A search for the cleavage of just this bond found no path from the whole etchant and surface. So this one asked only for the radical's binding to either of its atoms, and the equation tells what followed. A further try then did find a path for that cleavage, which has a record of its own.", "how_the_search_began": "at the reacting atom", "bonds_to_form": ["Si49–H81"]}, "outcome": "No barrier was found along this path. DFT followed it downhill to the reacted state. It starts 0.07 eV below the reactants apart, with the gas's nearest atom 2.4 Å from one of the surface's.", "values": [{"quantity": "barrier from the path's start to its end", "definition": "No saddle was found, in r²SCAN+rVV10. The other methods didn't test that.", "eV": {"r²SCAN+rVV10": 0.0}}, {"quantity": "reaction energy", "definition": "The energy of the path's end less that of the reactants apart. It's negative where the step releases energy. The product is the minimum in which this path ends, and may not be the lowest.", "eV": {"r²SCAN+rVV10": -1.11, "HSE06-D3(BJ)": -1.02, "rev-vdW-DF2": -1.23, "RPBE": -1.01, "ωB97M-V on a cluster": -1.12}, "agreement": "The slab's 3 methods with dispersion agree on the sign, and span 0.21 eV, or 19% of r²SCAN+rVV10's value. RPBE, without dispersion, has the same sign as r²SCAN+rVV10.", "zero_point_term_to_add_eV": {"r²SCAN+rVV10": 0.2}}], "states": {"about": "All of these are r²SCAN+rVV10's, unless a key names another method. An atom's number is its place in the cell, and a bonded neighbour is any atom within about 1.3 times the sum of the covalent radii, which at a saddle can be a mere contact. Energies count from the surface before the step, with any arriving gas far away. Stiff vibrations are the harmonic ones above 1300 cm⁻¹, of the atoms around the reacting bonds alone. Bader's charges are left out where their basins were doubtful, and on a slab with covalent bonds between like atoms, where their signs can mislead. Löwdin's are on another scale, and are too positive by the electrons that their orbitals miss, as their mean shows. Atoms' moments are Hirshfeld's. A slab's gap and edges are those of the whole thin slab at its k-points, surface states and underside included, so they aren't the material's own. Those points omit Γ, so they can overstate even the slab's gap, and serve only to compare states. The dipole is the whole cell's, and is positive where its positive end is on top.", "in_order": [{"state": "the surface before the step", "is": "a minimum", "stiff_vibrations_per_cm": [2055, 2159], "bonded_neighbours_Å": {"Si49": "H73 1.49, Si42 2.36, Ge41 2.40, Ge52 2.45"}, "loewdin_charges_e": {"Si49": 0.2, "mean of all atoms": 0.03}, "gap_eV": {"r²SCAN+rVV10": 1.68, "HSE06-D3(BJ)": 2.07}, "band_edges_from_the_vacuum_eV": {"r²SCAN+rVV10": {"highest_filled": -5.06, "lowest_empty": -3.38}, "HSE06-D3(BJ)": {"highest_filled": -5.27, "lowest_empty": -3.2}}, "dipole_e_Å": 0.01}, {"state": "the arriving gas", "is": "an atom of H", "bonded_neighbours_Å": {"H81": "none"}, "loewdin_charges_e": {"H81": 0.0, "mean of all atoms": 0.0}, "moments_muB": {"molecule": 1.0, "H81": 1.0}}, {"state": "the path's start", "is": "no minimum, but the point from which DFT's free relaxation began, as the potential's search placed it", "energy_eV": -0.07, "lengths_Å": {"Si49–H81": 3.39}}, {"state": "the path's end", "is": "a minimum", "energy_eV": -1.11, "lengths_Å": {"Si49–H81": 1.5}, "stiff_vibrations_per_cm": [2048, 2114, 2175], "bonded_neighbours_Å": {"Si49": "H73 1.49, H81 1.50, Si42 2.39, Ge52 2.43", "H81": "Si49 1.50"}, "loewdin_charges_e": {"Si49": 0.28, "H81": -0.07, "mean of all atoms": 0.03}, "moments_muB": {"cell": 1.0, "Ge41": 0.46}, "gap_eV": {"r²SCAN+rVV10": 0.7, "HSE06-D3(BJ)": 1.03}, "dipole_e_Å": -0.02, "other_bonds_since_the_reactants": "Ge41–Si49 parted"}]}, "structures": {"about": "Positions in Å of the reacting groups and the atoms that hold them, with the vacuum along +z. The minima and saddles are r²SCAN+rVV10's. The slab is periodic in its plane, so two bonded atoms may be printed a cell apart.", "the path's start": "Ge41 4.22 4.07 13.94; Si42 6.99 6.84 13.84; Si49 6.06 5.08 15.10; Ge52 7.78 3.33 15.16; H73 5.70 5.49 16.49; H81 7.50 5.61 18.12", "the path's end": "Ge41 4.15 4.06 13.87; Si42 7.01 6.81 13.93; Si49 6.62 5.24 15.69; Ge52 7.90 3.22 15.22; H73 5.27 5.06 16.29; H81 7.46 5.80 16.80"}, "notes_on_the_results": {"doubts": ["By the path's end, Ge41–Si49 parted too. The search didn't ask for that, and the energies include it."]}, "run_times": ["search for the step's paths with the learned potential PET-MAD and D3(BJ), 2 runs (81 atoms): 283 to 819 s each on 16 vCPUs (AMD EPYC).", "starts for a second search with the learned potential PET-MAD and D3(BJ), 2 runs (81 atoms): 79 to 151 s each on 8 vCPUs (AMD EPYC).", "searches for saddles and their ends with a learned potential, and not DFT, 2 runs (81 atoms): 55 to 108 s each on one shared H100.", "r²SCAN+rVV10 relaxation, with the learned potential PET-MAD choosing the steps, 4 runs (80 to 81 atoms): 45 to 435 s each on 16 vCPUs (AMD EPYC).", "r²SCAN+rVV10 single point, with a search for lower electronic states, 8 runs (80 to 81 atoms): 102 to 416 s each on 16 vCPUs (AMD EPYC, Intel Xeon).", "r²SCAN+rVV10 relaxation of a molecule in the DFT code, with the learned potential PET-MAD choosing the steps (1 atoms): 36 s on 8 vCPUs (AMD EPYC).", "r²SCAN+rVV10 single point of a molecule in the DFT code, with a search for lower electronic states (1 atoms): 39 s on 8 vCPUs (AMD EPYC).", "r²SCAN+rVV10 search for saddles and their ends in the DFT code, with the learned potential PET-MAD choosing the steps, 2 runs (81 atoms): 383 to 1,936 s each on 16 vCPUs (AMD EPYC, Intel Xeon).", "search for the lowest product with the learned potential PET-MAD and D3(BJ) (81 atoms): 149 s on 16 vCPUs (AMD EPYC).", "rev-vdW-DF2 single point of a molecule in the DFT code, with a search for lower electronic states (1 atoms): 11 s on 8 vCPUs (AMD EPYC).", "RPBE single point of a molecule in the DFT code, with a search for lower electronic states (1 atoms): 8 s on 8 vCPUs (AMD EPYC).", "HSE06-D3(BJ) single point of a molecule in the DFT code, with a search for lower electronic states (1 atoms): 8 s on 8 vCPUs (AMD EPYC).", "rev-vdW-DF2 single point, with a search for lower electronic states, 4 runs (80 to 81 atoms): 64 to 106 s each on 16 vCPUs (AMD EPYC).", "RPBE single point, with a search for lower electronic states, 4 runs (80 to 81 atoms): 60 to 119 s each on 16 vCPUs (AMD EPYC, Intel Xeon).", "HSE06-D3(BJ) single point, with a search for lower electronic states, 3 runs (80 to 81 atoms): 15 to 19 s each on one H200.", "r²SCAN+rVV10 force constants by finite differences in the DFT code, 5 runs (80 to 81 atoms): 272 to 1,191 s each on 16 vCPUs (AMD EPYC).", "r²SCAN+rVV10 force constants by finite differences in the DFT code (1 atoms): 29 s on 8 vCPUs (AMD EPYC).", "single points of a molecule or a capped cluster in HSE06-D3(BJ), ωB97M-V, r²SCAN+rVV10, in a triple-zeta basis, in the DFT code, 5 runs (1 to 26 atoms): 4 to 187 s each on 8 vCPUs (AMD EPYC, Intel Xeon).", "search for open lines to the bond with the learned potential PET-MAD and D3(BJ) (81 atoms): 149 s on 16 vCPUs (Intel Xeon).", "r²SCAN+rVV10 search for a direct attack in the DFT code, with the learned potential PET-MAD choosing the steps, 5 runs (81 atoms): 594 to 1,893 s each on 16 vCPUs (AMD EPYC, Intel Xeon).", "first guesses at the step's saddles with the learned potential PET-MAD and D3(BJ) (81 atoms): 102 s on 16 vCPUs (Intel Xeon).", "relaxations with a learned potential, and not DFT (81 atoms): 26 s on one shared H100.", "checks of the proposed structures with the learned potential PET-MAD and D3(BJ) (81 atoms): 14 s on 8 vCPUs (AMD EPYC).", "search for an intact product with the learned potential PET-MAD and D3(BJ) (81 atoms): 309 s on 16 vCPUs (AMD EPYC).", "HSE06-D3(BJ) single point, with a search for lower electronic states (81 atoms): 352 s on 16 vCPUs (AMD EPYC)."]}